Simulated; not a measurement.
{"formula": "Mg3Mn3O4(BO3)2", "space_group": "P1", "property": "refractive index and optical absorption", "method": {"name": "r²SCAN+U by independent particles, moved to HSE06's gap, without excitons, local fields, phonons or spin–orbit coupling", "program": "dft", "known_error": "We have no test on magnets, and in our tests on 54 other crystals with direct gaps over 1.2 eV, it missed the refractive index measured below the gap by 3% on average."}, "notes": ["The onsets share the error of HSE06's gap. In our tests on 44 magnetic insulators of 3d metals, HSE06 missed the measured gap, mostly an edge of absorption, by 0.7 eV on average, and was usually too wide.", "Coordinates of k are in the reciprocal axes of the conventional cell.", "The remaining notes are on the crystal's structure and ground state.", "The crystal's structure is within 0.1 Å of space group P-1.", "In our tests on oxides, the gap in r²SCAN with a U missed measured ones by 0.5 eV on average, and was about as often too wide as too narrow.", "r²SCAN+U can choose the wrong magnetic order, or give one to a crystal that really has none.", "With a U, an order of the d orbitals can distort a crystal far more than it really does."], "caution": "Some of these results are doubtful; see the notes after them.", "values": {"refractive_index_at_long_wavelengths": 1.92, "electronic_permittivity": 3.7, "refractive_index_at_589_nm": 2.08, "refractive_index_at_589_nm_by_polarisation": {"at 27° from a": 1.95, "at 42° from c": 2.07, "at 49° from c": 2.21}, "birefringence_at_long_wavelengths": 0.141, "birefringence_at_589_nm": 0.265, "abbe_number": null, "onset_of_direct_absorption_at_1_per_μm_eV": 2.07, "onset_above_band_gap_eV": 0.02, "onset_of_direct_absorption_at_10_per_μm_eV": 2.81, "direct_absorption_at_589_nm_per_μm": 1.7, "efficiency_of_an_ideal_solar_cell_0.5_μm_thick_by_direct_absorption_percent": 19.1}, "measured": ["Measured on Mg3Mn3B2O10 (pinakiolite, C2/m): refractive index 1.908 (single crystal, at 589 nm, least principal value).", "Measured on Mg3Mn3B2O10 (pinakiolite, C2/m): refractive index 2.065 (single crystal, at 589 nm, greatest principal value, natural mineral)."], "structure": {"cell": {"a": 5.485, "b": 6.008, "c": 10.708, "alpha": 90.37, "beta": 95.8, "gamma": 92.16}, "sites": [["Mg", "1a", 0, 0, 0], ["Mg", "1a", 0.0001, 0.5, 0.0006], ["Mg", "1a", 0.2015, 0.7557, 0.7771], ["Mg", "1a", 0.4967, 0.7464, 0.5022], ["Mg", "1a", 0.503, 0.2467, 0.4983], ["Mg", "1a", 0.7978, 0.246, 0.2232], ["Mn", "1a", 0.0002, 0.4961, 0.5012], ["Mn", "1a", 0.2018, 0.2554, 0.7711], ["Mn", "1a", 0.4995, 0.4992, 0.9997], ["Mn", "1a", 0.5002, 0.9996, 0.0002], ["Mn", "1a", 0.8, 0.7475, 0.2299], ["Mn", "1a", 0.9996, 0.9963, 0.4992], ["B", "1a", 0.3004, 0.999, 0.2591], ["B", "1a", 0.3009, 0.4901, 0.259], ["B", "1a", 0.6991, 0.9991, 0.7411], ["B", "1a", 0.7, 0.508, 0.7416], ["O", "1a", 0.0687, 0.0084, 0.1961], ["O", "1a", 0.0687, 0.4927, 0.1961], ["O", "1a", 0.1746, 0.7491, 0.5895], ["O", "1a", 0.1764, 0.2488, 0.5821], ["O", "1a", 0.2509, 0.2699, 0.975], ["O", "1a", 0.2508, 0.7706, 0.9741], ["O", "1a", 0.3335, 0.991, 0.3874], ["O", "1a", 0.3351, 0.4939, 0.3874], ["O", "1a", 0.4922, 0.0025, 0.8077], ["O", "1a", 0.4934, 0.5182, 0.8078], ["O", "1a", 0.507, 0.9991, 0.1927], ["O", "1a", 0.5076, 0.4838, 0.1924], ["O", "1a", 0.6655, 0.0021, 0.6127], ["O", "1a", 0.6655, 0.4992, 0.6133], ["O", "1a", 0.7483, 0.7289, 0.0265], ["O", "1a", 0.7491, 0.2291, 0.0261], ["O", "1a", 0.8232, 0.7425, 0.4183], ["O", "1a", 0.8252, 0.2443, 0.4109], ["O", "1a", 0.9307, 0.9912, 0.8041], ["O", "1a", 0.9321, 0.5069, 0.8047]], "relaxed_in": "r²SCAN+U (U = 1.7 eV on Mn)", "starting_structure": "a calculated one from the Materials Project"}, "ground_state": {"method": "r²SCAN+U", "program": "dft", "energy_above_hull_meV_per_atom": 10, "magnetic_order": "ferrimagnetic"}, "notes_on_the_results": {"notes": ["Every transition is moved up by 1.19 eV, which makes the least direct gap 2.05 eV, as in HSE06. That is also its band gap, to within 0.02 eV.", "The transition across r²SCAN+U's least direct gap, at the zone-boundary point k = (0.5, −0.5, 0), is weak: its Kane energy 2|p|²/m is 0.05 eV, as a mean over polarisations. That is summed over the 2 transitions within about 0.03 eV of the lowest. No transition at that point up to 3.0 eV higher has a mean Kane energy of 1 eV.", "Some polarisation reaches 1 per μm at 2.05 eV, and at 2.38 eV all of them do, a spread of 0.34 eV. The first polarisation lies at 32° from c and the last at 33° from a, 80° apart.", "Up to 9 eV, the mean ε₂, smoothed by 0.1 eV, has peaks of 1.3 at 2.9 eV, 2.0 at 5.1 eV, 1.7 at 5.8 eV and 2.6 at 7.6 eV.", "Light of 589 nm lies above the direct gap, so the index there is the real part of a complex one, which we haven't tested and which can change fast with the wavelength. The mean index rises by 0.0294 from 656 to 486 nm, for an Abbe number of 36.5, which doesn't count, since the crystal absorbs at or near those wavelengths.", "Sunlight (AM1.5G) offers 13.7 mA/cm² above the band gap of 2.04 eV, of which a film 500 nm thick on a mirror, with no reflection at its front, absorbs 12.0. With only the radiative loss of a perfect absorber with that gap, a film's efficiency would be 19.1%. That is as uncertain as the absorption near the edge.", "The shift exceeds the gap that it corrects, so the strength of the absorption near the edge is uncertain. Where that absorption is strong, the index is uncertain too, even at long wavelengths. In a magnet one shift for all transitions is crude, and those within an ion's own shell, which colour many such crystals, are missing.", "The remaining notes are on the crystal's structure and ground state.", "The crystal's relaxation began in space group P2_1/m with 36 atoms in the primitive cell, and didn't keep that symmetry.", "Its opposed Mn moments are equal, as in an antiferromagnet, and it counts as ferrimagnetic only because no symmetry relates their sites."]}, "run_times": {"this_property": ["HSE06 single point with band energies (36 atoms, 24 k-points, bands at 4 k-points, spin-polarised): 2.0 min on 16 vCPUs (AMD EPYC).", "r²SCAN+U single point with independent-particle optics (36 atoms, 108 k-points, 257 bands, k·p interpolation between the k-points, spin-polarised): 5.2 min on 16 vCPUs (AMD EPYC).", "r²SCAN+U single point with independent-particle optics (36 atoms, 108 k-points, 1 k-point for the optics, 74 empty bands, spin-polarised): 3.6 min on 16 vCPUs (AMD EPYC).", "Together these used 2.9 vCPU-hours."]}}